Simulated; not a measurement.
{"formula": "Na2ThPuSe4", "space_group": "P2/m", "property": "altermagnetism and spin splitting", "method": {"name": "r²SCAN+rVV10", "program": "dft", "known_error": "Its classing of a given order agreed with a second analysis for all 137 antiferromagnets in our tests, so it is as sure as the calculated order and structure."}, "notes": ["These values belong to the calculated collinear order, which may well not be the real one, and another order would have others.", "The values leave out spin–orbit coupling.", "The remaining notes are on the crystal's structure and ground state.", "A partly filled 5f shell has several states in r²SCAN, and a calculation can end in one that is up to 0.1 eV per atom above the lowest, with another gap and another ranking of the magnetic orders. In our tests, r²SCAN's volumes for metals with moments on plutonium ran from 6% too small to 10% too large.", "The moments on plutonium are the spins alone, without the orbital moment, which opposes the spin and is usually as large or larger. The real moments on plutonium, and their order, may be quite different, and in many such metals they vanish. With five 5f electrons plutonium's real moment is about 1 μB at most, and with six it is zero, so a larger spin here doesn't mean a larger real moment.", "DFT can miss strong correlation in the 5f bands of plutonium, so the real states at the Fermi level may be quite different.", "r²SCAN+rVV10 can give a metal moments that are too large, or that the real one lacks, and can choose the wrong order."], "caution": "The crystal's structure or ground state is in some doubt; see the notes after the results.", "structure": {"cell": {"a": 7.331, "b": 4.223, "c": 7.294, "beta": 109.27}, "sites": [["Na", "1a", 0, 0, 0], ["Na", "1e", 0.5, 0.5, 0], ["Th", "1f", 0, 0.5, 0.5], ["Pu", "1g", 0.5, 0, 0.5], ["Se", "2m", 0.2436, 0, 0.7428], ["Se", "2n", 0.2471, 0.5, 0.2597]], "relaxed_in": "r²SCAN+rVV10", "starting_structure": "a calculated one from the Alexandria database"}, "values": {"is_altermagnet": false, "largest_spin_moment_within_a_sphere_μB": 5.17}, "ground_state": {"method": "r²SCAN+rVV10", "program": "dft", "energy_above_hull_meV_per_atom": 37, "magnetic_order": "antiferromagnetic", "kind_of_order_is_decided_in_this_method": false}, "notes_on_the_results": {"notes": ["In the calculated order, spins are parallel out to 4.22 Å, and opposed in all of the Pu–Pu pairs at 7.29 Å and in none at 7.33 Å. The real crystal's pattern can be another.", "It isn't an altermagnet, since a translation takes one spin's atoms to the other's, which makes the two spins' bands the same at every k-point. None of the orders that were searched is one.", "The remaining notes are on the crystal's structure and ground state.", "The magnetic order is undecided, since the lowest states are too close to rank with confidence.", "Spin–orbit coupling takes the ground state's density of states at the Fermi level from 0.29 to 0.59 per eV per atom. So large a change may come from a sharp peak, and is then unreliable."]}}